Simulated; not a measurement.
{"formula": "EuMoO4F", "space_group": "P2_1/c", "property": "pair of antisites", "of": {"defect": "Eu and Mo on each other's sites", "charge": 0}, "method": {"name": "r²SCAN supercell, relaxed in a fixed cell", "program": "dft", "known_error": "It wasn't checked against measurement; in our tests larger cells changed it by up to 0.52 eV, and may change it by more where the two atoms aren't neighbours or leave their sites."}, "notes": ["Two nearby atoms of unlike elements, from among Eu and Mo, were exchanged in a ferromagnetic supercell of 84 atoms that repeats every 10.1 Å, and all atoms were relaxed in the fixed cell.", "This functional tends to spread electrons that may really be localised, with a distortion and a deep level, and no starting structure was made to localise a single one.", "Only the neutral defect was calculated, though in a crystal with a gap a charged one may cost less.", "The remaining notes are on the crystal's structure and ground state.", "r²SCAN puts Eu's filled 4f levels too high, which narrows the gap of a compound of divalent Eu or closes it, and its volume can be 5% too small. It also binds trivalent Eu too weakly, by about 0.6 eV for each Eu atom beyond its usual error, in our test against measurement.", "Beside the open 4f shell of trivalent Ce, Eu or Yb, the gap in r²SCAN usually opens at the 4f levels, and was 4 to 8 times too narrow in our tests on five oxides.", "r²SCAN can choose the wrong magnetic order, or give one to a crystal that really has none."], "caution": "The crystal's structure or ground state is in some doubt; see the notes after the results.", "structure": {"cell": {"a": 5.287, "b": 12.452, "c": 6.737, "beta": 112.89}, "sites": [["Eu", "4e", 0.1373, 0.0541, 0.2982], ["Mo", "4e", 0.424, 0.1423, 0.8699], ["O", "4e", 0.2039, 0.0636, 0.9638], ["O", "4e", 0.2673, 0.6558, 0.411], ["O", "4e", 0.3047, 0.2275, 0.2896], ["O", "4e", 0.4969, 0.071, 0.6648], ["F", "4e", 0.0387, 0.5985, 0.9554]], "relaxed_in": "r²SCAN", "starting_structure": "a calculated one from the Materials Project"}, "values": {"energy_to_exchange_two_nearby_atoms_eV": 4.87}, "ground_state": {"method": "r²SCAN", "program": "dft", "energy_above_hull_meV_per_atom": 0, "magnetic_order": "ferromagnetic", "kind_of_order_is_decided_in_this_method": false}, "notes_on_the_results": {"notes": ["The cheapest pair is Eu–Mo (3.83 Å), whose exchange takes 4.87 eV.", "The mean distance to the atoms that were nearest to each site goes from 2.39 to 2.27 Å with Mo on Eu's site (6 O and 2 F, which end at 1.72 to 3.33 Å) and from 1.77 to 2.31 Å with Eu on Mo's site (4 O, which end at 2.05 to 2.85 Å). Those atoms are each site's nearest before the swap, and needn't be so afterwards. The distances that shorten by 0.4 Å or more, to under 3.6 Å, are 2 Mo–O from 2.42 to 1.74 Å, 1 Mo–O from 2.34 to 1.89 Å, 1 Mo–O from 3.84 to 2.01 Å, 1 Eu–O from 3.30 to 2.54 Å, 1 Mo–O from 3.30 to 2.88 Å, 1 Mo–O from 3.94 to 3.29 Å and 20 more, which may include new bonds. In all, 3 O and 2 F move by 0.6 to 1.6 Å.", "The exchanged atoms' moments: Eu +5.8 μB, against +5.9 on its own site. Each is counted in a sphere whose size follows the atom's shortest bond, so part of a change can come from that. The crystal's gap in r²SCAN is 0.78 eV, and the swap leaves 18.0 electrons in it, about 0.4 eV above the valence band (from 0.2 to 0.7 eV in this cell), and 1.0 electrons in the conduction band or near it. Further filled levels lie up to about 0.2 eV above the valence band. Electrons or holes crowd the band of so small a cell, and an estimate of that, 0.26 eV, has been taken off the energy. Even so, the swap's energy can lie 0.5 eV from a lone one's.", "A learned potential (PET-OMat) gave DFT its first guesses, and found no other low minimum by pushing the atoms around this pair, leaving aside any in which it goes back. Also relaxed: Eu–Mo (4.03 Å), 0.56 eV higher; Eu–Mo (3.67 Å), 0.82 eV higher. Further pairs were relaxed only with that potential, which puts Eu–Mo (3.90 Å) and Eu–Mo (3.71 Å) higher, though it can misrank them.", "The remaining notes are on the crystal's structure and ground state.", "Its Eu has a moment of about 6 μB, which marks it as trivalent, or nearly so. The real trivalent ion has no moment in its ground state, since its orbital moment, which is left out here, cancels its spin. r²SCAN also puts its one empty majority-spin 4f level at or just above the Fermi level, which closes any real gap or makes it far too narrow.", "The magnetic order is undecided, since the lowest states are too close to rank with confidence.", "The gap depends on the order: in r²SCAN and on the same k-points, another state, with opposed spins and no net moment, has a gap that is 0.09 eV wider."]}, "run_times": {"this_property": ["The learned potential PET-OMat, relaxations of a supercell with an antisite pair (84 atoms, 5 defect positions): 2.9 min on 16 vCPUs (AMD EPYC).", "r²SCAN relaxation in a fixed cell, 4 runs (84 atoms, 8 k-points, spin-polarised): from 1.7 min (6 steps) to 4.5 min (10 steps) on 16 vCPUs (AMD EPYC), summing to 13 min.", "r²SCAN single point, 15 runs (spin-polarised): from 18 s (28 atoms, 24 k-points) to 5.8 min (84 atoms, 36 k-points) on 16 vCPUs (AMD EPYC), summing to 25 min.", "Together these used 11 vCPU-hours.", "Its runs, timed or not, include those on the perfect crystal."]}}